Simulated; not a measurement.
{"formula": "TaP4S6Cl5", "space_group": "P-1", "property": "refractive index and optical absorption", "method": {"name": "r²SCAN+rVV10 by independent particles, moved to HSE06's gap, without excitons, local fields, phonons or spin–orbit coupling", "program": "dft", "known_error": "In our tests on three crystals of molecules or rare-gas atoms the refractive index was 6 to 9% too high, partly because their relaxed cells are denser than the measured ones."}, "notes": ["The onsets rest on HSE06's gap, which is too narrow in such crystals, and leave out excitons, which lower a real edge and so take back much of that error, or reverse it. In our two tests, that gap lay 0.3 and 0.4 eV above the measured edge of absorption.", "Coordinates of k are in the reciprocal axes of the conventional cell.", "The remaining notes are on the crystal's structure and ground state.", "In a crystal of molecules, the gap in r²SCAN+rVV10 was typically 35 to 45% narrower than by G₀W₀ in our tests."], "caution": "Some of these results are doubtful; see the notes after them.", "values": {"refractive_index_at_long_wavelengths": 2.26, "electronic_permittivity": 5.1, "refractive_index_at_589_nm": 2.39, "refractive_index_at_589_nm_by_polarisation": {"at 9° from a": 2.28, "at 15° from c": 2.34, "nearly perpendicular to the ac plane": 2.53}, "birefringence_at_long_wavelengths": 0.2, "birefringence_at_589_nm": 0.242, "abbe_number": 12, "onset_of_direct_absorption_at_1_per_μm_eV": 3.03, "onset_above_band_gap_eV": 0.05, "onset_of_direct_absorption_at_10_per_μm_eV": 3.14, "direct_absorption_at_589_nm_per_μm": 0, "efficiency_of_an_ideal_solar_cell_0.5_μm_thick_by_direct_absorption_percent": 4.2}, "structure": {"cell": {"a": 6.772, "b": 10.998, "c": 11.258, "alpha": 101.06, "beta": 95.65, "gamma": 103.7}, "sites": [["Ta", "2i", 0.0168, 0.2644, 0.1427], ["P", "2i", 0.2278, 0.1653, 0.5449], ["P", "2i", 0.4462, 0.8031, 0.5097], ["P", "2i", 0.4448, 0.8749, 0.2283], ["P", "2i", 0.4659, 0.5765, 0.2834], ["S", "2i", 0.2258, 0.3523, 0.641], ["S", "2i", 0.2489, 0.0604, 0.6823], ["S", "2i", 0.2944, 0.8868, 0.3842], ["S", "2i", 0.315, 0.6035, 0.4355], ["S", "2i", 0.391, 0.6721, 0.1503], ["S", "2i", 0.4189, 0.3916, 0.2072], ["Cl", "2i", 0.0127, 0.6935, 0.6477], ["Cl", "2i", 0.0593, 0.5432, 0.8651], ["Cl", "2i", 0.0827, 0.2402, 0.9421], ["Cl", "2i", 0.1713, 0.1014, 0.1711], ["Cl", "2i", 0.3127, 0.8625, 0.9095]], "relaxed_in": "r²SCAN+rVV10", "starting_structure": "a calculated one from the Materials Project"}, "ground_state": {"method": "r²SCAN+rVV10", "program": "dft", "energy_above_hull_meV_per_atom": 3, "magnetic_order": "none"}, "notes_on_the_results": {"notes": ["Every transition is moved up by 0.70 eV, which makes the least direct gap 3.02 eV, as in HSE06. The band gap in HSE06 is 2.98 eV, and without phonons nothing is absorbed between the two.", "The transition across r²SCAN+rVV10's least direct gap, at the zone-boundary point k = (0, 0, 0.5), is weak: its Kane energy 2|p|²/m is 0.08 eV, as a mean over polarisations. That is summed over the 2 transitions within about 0.03 eV of the lowest. The first transition at that point whose mean Kane energy is 1 eV or more lies 1.58 eV higher.", "The polarisations' onsets lie close together: their spread, from where one reaches 1 per μm to where all do, is 0.07 eV.", "Up to 10 eV, the mean ε₂, smoothed by 0.1 eV, has peaks of 1.7 at 3.3 eV, 6.7 at 5.1 eV, 6.1 at 7.0 eV and 6.4 at 9.6 eV.", "Sunlight (AM1.5G) offers 2.0 mA/cm² above the band gap of 2.98 eV, of which a film 500 nm thick on a mirror, with no reflection at its front, absorbs 1.7. With only the radiative loss of a perfect absorber with that gap, a film's efficiency would be 4.2%.", "Spin–orbit coupling, which is left out, narrows the least direct gap by 0.06 eV, and may move the onsets by as much."]}, "run_times": {"this_property": ["HSE06 single point with band energies (32 atoms, 12 k-points, bands at 5 k-points): 23 s on 32 vCPUs (AMD EPYC).", "r²SCAN+rVV10 single point with independent-particle optics (32 atoms, 24 k-points, 12-point k-mesh for the optics, 258 bands, k·p interpolation between the k-points): 32 s on 16 vCPUs (AMD EPYC).", "r²SCAN+rVV10 single point with independent-particle optics (32 atoms, 24 k-points, 1 k-point for the optics, 65 empty bands): 21 s on 16 vCPUs (AMD EPYC).", "Together these used 26 vCPU-minutes."]}}